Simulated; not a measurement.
{"formula": "TbPSe4", "space_group": "P-1", "property": "relaxed structure and formation energy", "method": {"name": "r²SCAN+rVV10", "program": "our DFT code", "known_error": "On layered crystals in our tests, it missed measured formation enthalpies by 0.08 eV per atom and volumes by 1.9% on average. Its competing phases and elements may have used any of our builds. Put on one zero, their energies agreed within 0.13 meV per atom in nine of ten, but about one magnetic run in fifty ended in another state."}, "notes": ["A learned potential took the relaxation's first steps, and DFT finished it. No distortion of lower symmetry was looked for, except any that an order of spins or orbitals brings, so the crystal may be unstable against one.", "The hull is built from a list of measured and predicted phases of these elements, in the same method. Most of those were relaxed by a learned potential and then loosely by DFT, which in a few left the potential's cell as it was.", "A label such as Se1 counts that element's sites, in the structure's order.", "Tb is calculated as trivalent, with its 4f electrons held in the core, so their moment and levels are left out. Its PAW file is pslibrary's, regenerated with an added f projector that was set by agreement with VASP.", "Holding 4f in the core leaves false steps in formation energy from one lanthanide to the next. The energy above the hull mostly cancels these steps. A frozen 4f shell overstates the lanthanides' contraction. In our r²SCAN tests against measured cells, insulators' volumes were typically 2% too large with Pr or Nd and 1 to 2% too small with Dy to Tm, against 0.5% too large with Y, La or Lu.", "The gap in r²SCAN+rVV10 is typically 20 to 30% too narrow, by our tests."], "structure": {"cell": {"a": 6.665, "b": 6.851, "c": 7.159, "alpha": 85.84, "beta": 87.77, "gamma": 83.54}, "sites": [["Tb", "2i", 0.2069, 0.2084, 0.0643], ["P", "2i", 0.3044, 0.7619, 0.7959], ["Se", "2i", 0.0862, 0.027, 0.7348], ["Se", "2i", 0.1117, 0.5235, 0.7583], ["Se", "2i", 0.3836, 0.7683, 0.0953], ["Se", "2i", 0.4291, 0.2575, 0.3865]], "relaxed_in": "r²SCAN+rVV10", "before_relaxation": {"source": "a calculated one from the Open Quantum Materials Database", "space_group": "P-1", "cell": {"a": 6.736, "b": 6.94, "c": 8.092, "alpha": 88.11, "beta": 87.17, "gamma": 82.96}, "sites": [["Tb", "2i", 0.204, 0.2096, 0.0551], ["P", "2i", 0.3084, 0.7566, 0.8158], ["Se", "2i", 0.0849, 0.0147, 0.7597], ["Se", "2i", 0.121, 0.5143, 0.7849], ["Se", "2i", 0.3814, 0.7777, 0.0819], ["Se", "2i", 0.4197, 0.2641, 0.3439]]}}, "values": {"formation_energy_eV_per_atom": -0.993, "energy_above_hull_meV_per_atom": 0, "band_gap_eV": 1.45, "gap_is_direct": false, "least_direct_gap_eV": 1.51, "density_g_per_cm3": 5.19, "volume_Å3_per_atom": 26.98, "magnetic_order_without_4f_moments": "none", "dimensions_of_bonding": 2, "is_polar": false, "nearest_neighbours_Å": {"P–Se": 2.16, "Tb–Se": 2.85}, "neighbours": {"Tb": "7 Se at 2.85 to 3.11 Å", "P": "4 Se (1 at 2.16, 1 at 2.22 and 2 at 2.23 Å)", "Se1": "1 P at 2.22 Å and 2 Tb at 2.92 and 2.94 Å", "Se2": "1 P at 2.23 Å and 2 Tb at 2.96 and 3.00 Å", "Se3": "1 P at 2.23 Å and 2 Tb at 2.93 and 3.11 Å", "Se4": "1 P at 2.16 Å and 1 Tb at 2.85 Å"}, "shortest_distances_of_other_pairs_Å": {"Tb–P": 3.48}, "lowest_mixture_of_other_formulas": [{"formula": "Tb8Se15", "space_group": "Amm2", "share_of_atoms": 0.479, "formation_energy_eV_per_atom": -1.964, "structure_is_from": "the Materials Project"}, {"formula": "P2Se3", "space_group": "P2_1/c", "share_of_atoms": 0.286, "formation_energy_eV_per_atom": -0.069, "structure_is_by_analogy": true}, {"formula": "P2Se7", "space_group": "P-1", "share_of_atoms": 0.234, "formation_energy_eV_per_atom": -0.041, "structure_is_by_analogy": true}], "energy_above_that_mixture_meV_per_atom": -23}, "notes_on_the_results": {"notes": ["Through its 7 Se, Tb shares edges with 3 Tb and 3 P, and a corner with 1 P. Through its 4 Se, P shares edges with 3 Tb, and a corner with 1 Tb.", "The strongest bonds, judged by their lengths, form layers, and the shortest contact between those is Se–Se at 3.65 Å.", "The formation energy is relative to hcp Tb (taken without spin, though weak 5d moments would lower that metal by about 20 meV per atom in r²SCAN with 4f frozen), black P (measured enthalpies usually start from red P or else from white P, which lies higher) and trigonal Se.", "Another structure of this formula, one built by analogy with a form of LuPS₄, in space group P2_1/c, lies 5 meV per atom below the crystal, which counts as a tie, and has nearly the same volume.", "No moments survive from a start with parallel spins.", "The band gap is indirect, from a point near k = (−0.39, 0.02, 0.15) to a point near k = (0.08, 0.02, 0.28). The least direct gap lies at a point near k = (0.1, 0.01, 0.39). Here k is in the reciprocal axes of the conventional cell."]}, "run_times": {"relaxation_and_ground_state": ["The learned potential PET-OMat, first guess at the structure, which DFT may not use (12 atoms): 8 s on 4 vCPUs (AMD EPYC).", "Our DFT code, r²SCAN+rVV10 single point (12 atoms, 24 k-points, spin-polarised): 22 s on 4 vCPUs (Intel Xeon 6975P-C).", "Our DFT code, r²SCAN+rVV10 relaxation, 2 runs (12 atoms): 42 s (36 k-points, 4 steps) and 49 s (24 k-points, 11 steps) on 4 vCPUs (Intel Xeon Platinum 8488C).", "Our DFT code, r²SCAN+rVV10 relaxation (12 atoms, 128 k-points, 2 steps): 8 s on 16 vCPUs (AMD EPYC).", "Our DFT code, r²SCAN+rVV10 single point with band energies, 3 runs (12 atoms, 36 k-points): from 23 s (bands at 60 k-points) to 38 s (bands at 76 k-points) on 4 vCPUs, summing to 91 s.", "Together these used 16 vCPU-minutes."]}}